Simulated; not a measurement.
{"formula": "In2O3", "crystal": "In2O3", "space_group": "Ia-3", "property": "how much a point defect lowers the lattice thermal conductivity", "of": {"defect": "Ba on In's site", "site": "8a (0, 0, 0)", "charge": -1, "unpaired_electrons": 0, "guest's_distance_from_that_site_in_r²SCAN_Å": 0.42, "masses_amu": {"Ba": 137.3, "In": 114.8}, "1e20_per_cm3_as_percent_of_the_atoms": 0.13}, "series": ["Defects on In's site in In2O3, at a charge of −1, as scatterers of heat", "Ba on In's site in In2O3, at each charge, as a scatterer of heat", "Ba on In's site in different crystals, at a charge of −1, as a scatterer of heat"], "method": {"programs": "VASP 6.6.1 for the forces, phono3py 4.13 for three-phonon scattering and the Boltzmann equation, FourPhonon 1.3 for four-phonon scattering, and our own scripts for the sum over the three lowest branches, isotope scattering (by Tamura's formula), relaxations, force constants and T-matrix", "steps": ["The defect's spin and starting structure were taken from a separate search of ours in VASP, among several structures.", "It was relaxed in r²SCAN in supercells of 80 and 160 sites, and from r²SCAN's structure in HSE06 and in PBEsol in 80, each at that method's own lattice constants, in a uniform background charge. Its distances and stretching constants are given for the large supercell in r²SCAN, and for the small one in the other two.", "In each of those, force constants were calculated for the guest and its first neighbours, and for any far-moved or spin-bearing atoms and their neighbours, by moves of ±0.02 Å, with symmetry used for equivalent atoms. HSE06 and PBEsol take the change from the small supercell to the large one from r²SCAN. Further out, to about 9 Å, the change in the force constants comes from the defect's strain and the pure crystal's third-order constants.", "Each phonon's rate of scattering is the T-matrix's, which holds to all orders for one defect in an endless crystal (after Mingo and others, 2010). It's averaged over the defect's orientations, multiplied by the concentration, and added to the phonon's other rates. A rate that is given for a frequency is a weighted mean over the phonons within about 12% of it, each scaled to it as the fourth power (or within about 20% and as the square, for the pure crystal's). So near a sharp resonance it can be far from the rate at that very frequency. Mass and bonds interfere, so their separate parts don't add up to the whole. A resonance here is a frequency at which one scattering channel's phase shift rises through an odd multiple of π/2, where that channel scatters as strongly as it can. It may be sharp or very broad, and is counted only if the shift goes on by at least 0.1π before it falls back. The shifts are found with the crystal's spectrum smoothed over about 0.2% of its highest frequency, so a resonance that needs a sharper feature of that spectrum, such as a flat band's edge, isn't counted. In 200 tests on coarser grids of frequencies and wavevectors, 96% gave the same result within 3%. In the others the lowest resonance moved by up to 60%, or was found on only one grid.", "The pure crystal was relaxed in each method, at 0 K and with no thermal expansion. HSE06's was relaxed in r²SCAN with the hybrid's change in the forces and stress added, as found in a supercell of 80 atoms.", "Its harmonic force constants come from moving each atom by ±0.02 Å, in r²SCAN in a supercell of 160 atoms. HSE06's and PBEsol's are those, plus the method's own difference from r²SCAN in 80 atoms. Each supercell has one k-point, away from Γ, and a cutoff of 420 eV. The dipoles' long-range part has VASP's Born charges in PBEsol, and the electronic permittivity in r²SCAN from our DFT code. It's multiplied by 1.06 in HSE06 and 0.88 in PBEsol, as fitted to their distant force constants.", "Its third- and fourth-order constants were fitted to the forces in small, randomly shaken supercells, in r²SCAN and in PBEsol. HSE06 has no fit of its own. It takes r²SCAN's, with the third order multiplied by 1.03, the ratio of the two methods' cubic forces in one shaken supercell.", "The conductivity is the lattice's alone, with three-phonon, four-phonon and natural isotope scattering, and is a mean over directions unless one is named. Relaxation times were summed over a mesh of 343 wavevectors, except in the three lowest branches, which our own script summed over 6,000 distinct ones that crowd towards Γ. There the three- and four-phonon rates are interpolated, with the three-phonon ones near Γ calculated on meshes two and four times as fine. For longer waves than were calculated, both are taken to fall as the square of the frequency. What the full solution of the Boltzmann equation adds to the relaxation times' result was taken from a mesh of 125 wavevectors, and the tunnelling between branches was added."], "known_error": "This method missed our pass mark against measurements at 300 K. For 11 impurities that give few free carriers, r²SCAN's added thermal resistivity is typically off by a factor of 1.6, either way, where the mark was 1.5. The worst three are off by 2.5 to 3, and the conductivity itself typically by 22%. Of 21 pairs of their samples that differ clearly, 15 are in the right order. A twelfth impurity gave no result. No oxide is in that check. It's much worse for dopants that give free carriers. For five in Si, 3C-SiC and GaN, the measured added resistivity is typically four times r²SCAN's, and can be far more, probably because the carriers' own scattering is left out. So these values aren't those of a crystal with that many free carriers. The change in the force constants is cut off beyond the nearest atoms, in every method alike. Against r²SCAN's own forces for a frozen sound wave, on ten dopants, that put the bonds' part of the scattering off by about 10% in the middle of the acoustic band, and by a typical factor of 1.5 (2.7 at worst) at the lowest frequencies tested, either way. Against published calculations of 12 defects, r²SCAN's added resistivity is within 40% for nine. For three shallow dopants it's about two to four times smaller than theirs, which we haven't explained."}, "results": {"r²SCAN": {"mean_conductivity_at_300_K_without_free_carriers_W_per_m_K": {"pure": 12.9, "1e17 per cm³": 12.9, "1e18 per cm³": 12.8, "1e19 per cm³": 12.2, "1e20 per cm³": 9.67, "1e21 per cm³": 5.48}, "defects_per_cm3_that_lower_it_by": {"a tenth": 2.3e+19, "half": 5.7e+20}, "with_1e20_defects_per_cm3": {"fall_at_300_K_percent": 25, "added_thermal_resistivity_at_300_K_m_K_per_kW": 26, "conductivity_at_300_K_with_part_of_the_scattering_W_per_m_K": {"the change of mass alone": 12.8, "the change of the bonds alone": 9.93}, "other_conductivities_W_per_m_K": {"at 200 K": {"pure": 22.4, "with_defects": 14.5}, "at 400 K": {"pure": 9.29, "with_defects": 7.5}, "at 600 K": {"pure": 6.12, "with_defects": 5.31}, "with boundaries that limit free paths to 20 nm, at 300 K": {"pure": 3.85, "with_defects": 3.37}, "with boundaries that limit free paths to 100 nm, at 300 K": {"pure": 6.41, "with_defects": 5.09}, "with boundaries that limit free paths to 1000 nm, at 300 K": {"pure": 10.1, "with_defects": 7.47}}, "below_which_half_of_the_heat_is_carried_by_relaxation_times_at_300_K": {"frequency_THz": {"pure": 1.6}, "free_path_nm": {"pure": 140}}, "mean_scattering_rates_of_phonons_at_300_K_per_ns": {"0.5 THz": {"by_the_defects": 0.039, "by_their_mass_alone": 0.00061, "by_their_bonds_alone": 0.037, "in_the_pure_crystal": 4.0}, "1 THz": {"by_the_defects": 1.3, "by_their_mass_alone": 0.01, "by_their_bonds_alone": 0.85, "in_the_pure_crystal": 14}, "1.5 THz": {"by_the_defects": 31, "by_their_mass_alone": 0.06, "by_their_bonds_alone": 80, "in_the_pure_crystal": 30}, "2 THz": {"by_the_defects": 28, "by_their_mass_alone": 0.26, "by_their_bonds_alone": 23, "in_the_pure_crystal": 52}, "3 THz": {"by_the_defects": 73, "by_their_mass_alone": 4.7, "by_their_bonds_alone": 66, "in_the_pure_crystal": 110}, "4 THz": {"by_the_defects": 64, "by_their_mass_alone": 3.5, "by_their_bonds_alone": 61, "in_the_pure_crystal": 190}}}, "lowest_resonance": {"frequency_THz": 1.3}, "the_guest's_neighbours": [{"to": "3 O", "distance_Å": 2.51, "stretching_constant_eV_per_Å2": 4.3}, {"to": "3 O", "distance_Å": 2.6, "stretching_constant_eV_per_Å2": 2.6}], "In's_neighbours_in_the_pure_crystal": [{"to": "6 O", "distance_Å": 2.19, "stretching_constant_eV_per_Å2": 4.3}], "principal_stiffnesses_against_moving_that_atom_alone_eV_per_Å2": {"Ba": [4.8, 14.1, 14.1], "In in the pure crystal": [10.5, 19.1, 19.1]}}, "HSE06": {"mean_conductivity_at_300_K_without_free_carriers_W_per_m_K": {"pure": 12.3, "1e17 per cm³": 12.3, "1e18 per cm³": 12.2, "1e19 per cm³": 11.8, "1e20 per cm³": 9.73, "1e21 per cm³": 5.41}, "defects_per_cm3_that_lower_it_by": {"a tenth": 3.3e+19, "half": 6.7e+20}, "with_1e20_defects_per_cm3": {"fall_at_300_K_percent": 21, "added_thermal_resistivity_at_300_K_m_K_per_kW": 21, "conductivity_at_300_K_with_part_of_the_scattering_W_per_m_K": {"the change of mass alone": 12.2, "the change of the bonds alone": 9.91}, "other_conductivities_W_per_m_K": {"at 200 K": {"pure": 21.1, "with_defects": 14.6}, "at 400 K": {"pure": 8.93, "with_defects": 7.52}, "at 600 K": {"pure": 5.99, "with_defects": 5.35}, "with boundaries that limit free paths to 20 nm, at 300 K": {"pure": 3.85, "with_defects": 3.45}, "with boundaries that limit free paths to 100 nm, at 300 K": {"pure": 6.29, "with_defects": 5.27}, "with boundaries that limit free paths to 1000 nm, at 300 K": {"pure": 9.77, "with_defects": 7.7}}, "below_which_half_of_the_heat_is_carried_by_relaxation_times_at_300_K": {"frequency_THz": {"pure": 1.6}, "free_path_nm": {"pure": 130}}, "mean_scattering_rates_of_phonons_at_300_K_per_ns": {"0.5 THz": {"by_the_defects": 0.04, "by_their_mass_alone": 0.00057, "by_their_bonds_alone": 0.036, "in_the_pure_crystal": 4.2}, "1 THz": {"by_the_defects": 98, "by_their_mass_alone": 0.0095, "by_their_bonds_alone": 77, "in_the_pure_crystal": 14}, "1.5 THz": {"by_the_defects": 5.8, "by_their_mass_alone": 0.055, "by_their_bonds_alone": 5.9, "in_the_pure_crystal": 32}, "2 THz": {"by_the_defects": 19, "by_their_mass_alone": 0.24, "by_their_bonds_alone": 15, "in_the_pure_crystal": 55}, "3 THz": {"by_the_defects": 73, "by_their_mass_alone": 4.5, "by_their_bonds_alone": 64, "in_the_pure_crystal": 120}, "4 THz": {"by_the_defects": 62, "by_their_mass_alone": 3.3, "by_their_bonds_alone": 59, "in_the_pure_crystal": 210}}}, "lowest_resonance": {"frequency_THz": 0.96}, "the_guest's_neighbours": [{"to": "3 O", "distance_Å": 2.5, "stretching_constant_eV_per_Å2": 4.2}, {"to": "3 O", "distance_Å": 2.58, "stretching_constant_eV_per_Å2": 2.6}], "In's_neighbours_in_the_pure_crystal": [{"to": "6 O", "distance_Å": 2.18, "stretching_constant_eV_per_Å2": 4.2}], "principal_stiffnesses_against_moving_that_atom_alone_eV_per_Å2": {"Ba": [4.5, 14.3, 14.3], "In in the pure crystal": [10.6, 19.2, 19.2]}}, "PBEsol": {"mean_conductivity_at_300_K_without_free_carriers_W_per_m_K": {"pure": 12.2, "1e17 per cm³": 12.2, "1e18 per cm³": 12.1, "1e19 per cm³": 11.6, "1e20 per cm³": 9.2, "1e21 per cm³": 5.15}, "defects_per_cm3_that_lower_it_by": {"a tenth": 2.4e+19, "half": 5.7e+20}, "with_1e20_defects_per_cm3": {"fall_at_300_K_percent": 25, "added_thermal_resistivity_at_300_K_m_K_per_kW": 27, "conductivity_at_300_K_with_part_of_the_scattering_W_per_m_K": {"the change of mass alone": 12.1, "the change of the bonds alone": 9.42}, "other_conductivities_W_per_m_K": {"at 200 K": {"pure": 21.1, "with_defects": 13.7}, "at 400 K": {"pure": 8.81, "with_defects": 7.13}, "at 600 K": {"pure": 5.85, "with_defects": 5.08}, "with boundaries that limit free paths to 20 nm, at 300 K": {"pure": 3.67, "with_defects": 3.23}, "with boundaries that limit free paths to 100 nm, at 300 K": {"pure": 6.1, "with_defects": 4.89}, "with boundaries that limit free paths to 1000 nm, at 300 K": {"pure": 9.62, "with_defects": 7.14}}, "below_which_half_of_the_heat_is_carried_by_relaxation_times_at_300_K": {"frequency_THz": {"pure": 1.5}, "free_path_nm": {"pure": 130}}, "mean_scattering_rates_of_phonons_at_300_K_per_ns": {"0.5 THz": {"by_the_defects": 0.047, "by_their_mass_alone": 0.00066, "by_their_bonds_alone": 0.044, "in_the_pure_crystal": 4.2}, "1 THz": {"by_the_defects": 4.1, "by_their_mass_alone": 0.011, "by_their_bonds_alone": 1.6, "in_the_pure_crystal": 14}, "1.5 THz": {"by_the_defects": 12, "by_their_mass_alone": 0.067, "by_their_bonds_alone": 17, "in_the_pure_crystal": 31}, "2 THz": {"by_the_defects": 35, "by_their_mass_alone": 0.3, "by_their_bonds_alone": 25, "in_the_pure_crystal": 56}, "3 THz": {"by_the_defects": 67, "by_their_mass_alone": 5.3, "by_their_bonds_alone": 60, "in_the_pure_crystal": 120}, "4 THz": {"by_the_defects": 59, "by_their_mass_alone": 4.0, "by_their_bonds_alone": 57, "in_the_pure_crystal": 190}}}, "lowest_resonance": {"frequency_THz": 1.2}, "the_guest's_neighbours": [{"to": "3 O", "distance_Å": 2.49, "stretching_constant_eV_per_Å2": 4.3}, {"to": "3 O", "distance_Å": 2.59, "stretching_constant_eV_per_Å2": 2.4}], "In's_neighbours_in_the_pure_crystal": [{"to": "6 O", "distance_Å": 2.19, "stretching_constant_eV_per_Å2": 4.2}], "principal_stiffnesses_against_moving_that_atom_alone_eV_per_Å2": {"Ba": [4.6, 13.5, 13.5], "In in the pure crystal": [9.8, 18.2, 18.2]}}}, "agreement": "At 300 K, 1e20 of these defects per cm³ lower the mean conductivity by 25% in r²SCAN, 21% in HSE06 and 25% in PBEsol. So the methods roughly agree on the added resistivity, whose largest value is 1.25 times the smallest. Beside that of the In that it replaces, the guest's mean stiffness is 32% lower in r²SCAN, 33% lower in HSE06 and 32% lower in PBEsol. In every method the change of the bonds alone scatters more than that of mass. The lowest resonance is at 1.3 THz in r²SCAN, 0.96 THz in HSE06 and 1.2 THz in PBEsol.", "structure": {"host": {"cell_in_Å": {"r²SCAN": {"a": 10.176}, "HSE06": {"a": 10.151}, "PBEsol": {"a": 10.17}}, "sites_in_r²SCAN": [["In", "8a", 0.0, 0.0, 0.0], ["In", "24d", 0.2838, 0.0, 0.25], ["O", "48e", 0.0954, 0.1402, 0.6321]], "starting_structure": "a measured one from the Crystallography Open Database"}, "the_guest's_place_in_r²SCAN_as_fractions_of_the_cell": [0.024, 0.024, 0.024], "nearby_atoms_in_r²SCAN_in_Å_from_the_guest_with_x_along_a_and_y_in_the_plane_of_a_and_b": [["Ba", 0.0, 0.0, 0.0], ["O", -1.54, 1.48, 1.31], ["O", 1.31, -1.54, 1.48], ["O", 1.48, 1.31, -1.54], ["O", 0.92, -1.79, -1.64], ["O", -1.64, 0.92, -1.79], ["O", -1.79, -1.64, 0.92], ["In", -2.51, -0.19, 2.35], ["In", 2.35, -2.51, -0.19], ["In", -0.19, 2.35, -2.51], ["In", 2.01, -0.3, -2.84], ["In", -2.84, 2.01, -0.3], ["In", -0.3, -2.84, 2.01], ["In", 2.71, -0.29, 2.37], ["In", 2.37, 2.71, -0.29], ["In", -0.29, 2.37, 2.71], ["O", 0.75, 3.37, 1.09], ["O", 1.09, 0.74, 3.37], ["O", 3.37, 1.09, 0.74]]}, "notes": {"on all the methods": ["These values are for this defect alone, spread at random, with no clusters or precipitates. The higher concentrations may be far more than the crystal can dissolve.", "A charged defect comes with free carriers or with other defects that balance its charge, and their own scattering is left out, as is any heat that carriers conduct. For a shallow dopant, the free carriers can scatter more than the dopant does.", "The charge's pull on the ions is included only within the supercell. In 16 tests in r²SCAN, carrying it on to 11 Å by Coulomb's law typically raised the added resistivity by about 10% (from −4 to +21%), so it's probably a little low here, unless other charges screen that pull. The rates at the lowest frequencies typically rose by half, and at most nearly threefold, while some others fell. In 56 more tests it moved the lowest resonance by over 10% in about a tenth, and at most by a factor of two.", "Spin–orbit coupling is left out.", "In r²SCAN, the added resistivity at 1e20 per cm³ changes by 3.5% without the finest mesh of wavevectors, by relaxation times.", "The pure crystal's own force constants and scattering rates were calculated once beforehand, in 3,267 core-hours, which the runs below leave out.", "VASP prints its BRMIX warning once in a charged cell's first, rough run, since that starts from neutral atoms' density. That one is harmless."], "on HSE06": ["The guest is held so loosely that it would move by 0.20 Å (root mean square) along its softest direction at 300 K, against 0.07 Å in the pure crystal. Harmonic force constants describe that poorly, so these values are rough."], "on PBEsol": ["The guest is held so loosely that it would move by 0.16 Å (root mean square) along its softest direction at 300 K, against 0.08 Å in the pure crystal. Harmonic force constants describe that poorly, so these values are rough."]}, "run_times": ["r²SCAN relaxation in VASP (80 atoms): 1,336 s on 16 vCPUs (Intel Xeon).", "r²SCAN force constants in VASP, 2 runs (80 atoms): 1,715 to 2,386 s each on 16 vCPUs (AMD EPYC, Intel Xeon).", "the change in the force constants, and the supercell's stability, 4 runs: 2 to 4 s each on 4 vCPUs (AMD EPYC, Intel Xeon).", "r²SCAN relaxation in VASP, 2 runs (160 atoms): 618 to 2,059 s each on 32 vCPUs (AMD EPYC, Intel Xeon).", "r²SCAN force constants in VASP, 6 runs (160 atoms): 2,233 to 5,333 s each on 32 vCPUs (AMD EPYC, Intel Xeon).", "the T-matrix, and the Boltzmann equation in phono3py, 3 runs: 265 to 337 s each on 16 vCPUs (AMD EPYC, Intel Xeon).", "the scattering's phase shifts, for any resonances, 3 runs: 71 to 116 s each on 16 vCPUs (AMD EPYC).", "HSE06 relaxation in VASP (80 atoms): 1,664 s on 32 vCPUs (Intel Xeon).", "HSE06 force constants in VASP, 6 runs (80 atoms): 1,425 to 2,910 s each on 32 vCPUs (AMD EPYC).", "PBEsol relaxation in VASP (80 atoms): 259 s on 16 vCPUs (AMD EPYC).", "PBEsol force constants in VASP (80 atoms): 2,381 s on 16 vCPUs (AMD EPYC)."]}